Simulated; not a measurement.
{"formula": "Ag2CdGeO4", "space_group": "I-4", "property": "effective masses", "method": {"name": "HSE06 with spin–orbit coupling and without phonons, as the bare bands' conductivity masses, averaged over each edge's carriers at 300 K", "program": "dft"}, "notes": ["Coordinates of k are in the reciprocal axes of the conventional cell.", "The remaining notes are on the crystal's structure and ground state.", "r²SCAN puts Cu's and Ag's filled d levels too high, so such a compound's gap is typically 0.8 to 1.5 eV too narrow, and can close."], "caution": "Some of these results are doubtful; see the notes after them.", "values": {"electron_mass_mₑ": 0.28, "electron_mass_in_the_lightest_direction_mₑ": 0.27, "electron_mass_in_the_heaviest_direction_mₑ": 0.31, "electron_density_of_states_mass_mₑ": 0.28, "effective_density_of_conduction_states_at_300_K_per_cm3": 3.7e+18, "hole_mass_mₑ": 1.2, "hole_mass_in_the_lightest_direction_mₑ": 0.85, "hole_mass_in_the_heaviest_direction_mₑ": 3.7, "hole_density_of_states_mass_mₑ": 1.3, "effective_density_of_valence_states_at_300_K_per_cm3": 3.9e+19}, "structure": {"cell": {"a": 5.94, "c": 6.317}, "sites": [["Ag", "2a", 0, 0, 0], ["Ag", "2c", 0, 0.5, 0.25], ["Cd", "2b", 0, 0, 0.5], ["Ge", "2d", 0, 0.5, 0.75], ["O", "8g", 0.1602, 0.3208, 0.5863]], "relaxed_in": "r²SCAN", "starting_structure": "a calculated one from the Alexandria database"}, "ground_state": {"method": "r²SCAN", "program": "dft", "energy_above_hull_meV_per_atom": 72, "magnetic_order": "none"}, "notes_on_the_results": {"notes": ["Electrons at 300 K, from the DFT code's levels in HSE06, with spin–orbit coupling. The sums are on a k-mesh of 37,632 points, which is filled where there are carriers. HSE06's levels were found at 55 distinct points, and give a gap of 0.83 eV. The electrons lie in one valley at Γ.", "Over all their valleys, the conductivity mass is 0.27 mₑ in the ab plane and 0.31 along c, with a harmonic mean of 0.28. The density-of-states mass is 0.28 mₑ, and so the complexity factor is 1.0, which is that mass over the conductivity mass's harmonic mean in all three directions, both unrounded, to the power 3/2. Among the calculated states within 0.1 eV of the edge, the next band lies at least 5.12 eV higher at the same wavevector.", "By our limits, HSE06 was made self-consistent on a thinned k-mesh here. In our tests such a mesh left light masses up to 7% off where the direct gap was under 0.8 eV.", "Holes at 300 K, from the DFT code's levels in HSE06, with spin–orbit coupling. The sums are on a k-mesh of 4,096 points, which is filled where there are carriers. HSE06's levels were found at 59 distinct points, and give a gap of 0.83 eV. The holes lie in one valley at the zone-boundary point k = (0, 0, 1).", "Over all their valleys, the conductivity mass is 0.85 mₑ in the ab plane and 3.74 along c, with a harmonic mean of 1.15. The density-of-states mass is 1.34 mₑ, and so the complexity factor is 1.3, which is that mass over the conductivity mass's harmonic mean in all three directions, both unrounded, to the power 3/2. Among the calculated states within 0.1 eV of the edge, the next band lies at least 1.00 eV lower at the same wavevector."], "on_the_method": {"known_error": "We have no test on so narrow a gap, and in our tests on 15 crystals without moments and with gaps over 1 eV, HSE06's electron masses were typically 10% from the measured ones, while holes' are less sure."}}, "run_times": {"this_property": ["HSE06 single point with band energies (8 atoms, 5×5×5 k-mesh, bands at 1 k-point): 26 s on 16 vCPUs (AMD EPYC).", "HSE06 single point (8 atoms, 5×5×5 k-mesh): 40 s on 16 vCPUs (AMD EPYC).", "r²SCAN single point with band energies, 2 runs (8 atoms, 4×4×4 k-mesh, bands at 62 k-points): 10 s each on 4 vCPUs (AMD EPYC).", "HSE06+SOC single point with band energies, 16 runs (8 atoms, 4×4×4 k-mesh): from 96 s (bands at 9 k-points) to 2.5 min (bands at 7 k-points) on 16 vCPUs (AMD EPYC), summing to 32 min.", "Together these used 8.7 vCPU-hours."]}}